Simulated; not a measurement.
{"formula": "Cu3Au", "space_group": "Pm-3m", "property": "sound speeds, the Debye temperature, and rough estimates of the thermal conductivity", "method": {"name": "Christoffel's equation for sound, starting from the crystal as relaxed in r²SCAN+D4", "program": "dft", "run_in": "r²SCAN+D4", "by_quantity": ["Debye temperature, longitudinal speed of sound, transverse speed of sound: r²SCAN+D4, from the elastic constants"], "in_general": "The elastic constants, from strained cells in the ground state's own method, give the speeds and the Debye temperature. Cahill's model gives the conductivity of a glass, and Slack's formula a rough one for the crystal, with no scattering calculated and the anharmonicity guessed from Poisson's ratio. In our test on 51 measured crystals, with r²SCAN's elastic constants, Slack's was typically off by a factor of 2.6, either way. The ground state's own program gives the stresses. Our own scripts fit the elastic constants to them, and apply the published formulas."}, "structure": {"cell": {"a": 3.719}, "sites": [["Cu", "3c", 0, 0.5, 0.5], ["Au", "1a", 0, 0, 0]], "relaxed_in": "r²SCAN+D4", "starting_structure": "a measured one from the Crystallography Open Database"}, "values": {"longitudinal_sound_speed_of_a_polycrystal_in_km/s": 4.39, "shear_sound_speed_of_a_polycrystal_in_km/s": 2.09, "Debye_mean_of_the_sound_speeds_in_km/s": 2.32, "highest_sound_speed_in_any_direction_in_km/s": 4.68, "lowest_sound_speed_in_any_direction_in_km/s": 1.58, "acoustic_impedance_of_a_polycrystal_in_MRayl": 54.9, "Debye_temperature_from_the_elastic_constants_in_K": 295, "least_lattice_thermal_conductivity_at_300_K_by_Cahill's_model_in_W/(m_K)": 0.8, "lattice_thermal_conductivity_at_300_K_by_Slack's_formula_in_W/(m_K)": null}, "notes_on_the_results": {"notes": ["Sound, from the elastic constants by the DFT code's r²SCAN+D4: in a polycrystal 4.39 km/s lengthwise and 2.09 in shear, from a bulk modulus of 168 GPa, a shear modulus of 54.5 GPa and a density of 12.51 g/cm³. Its acoustic impedance is 54.9 MRayl.", "The three waves' speeds in km/s are 4.10, 2.51 and 2.51 along a. Over all directions they range from 1.58 to 4.68.", "Debye temperature: 295 K, from a mean speed of 2.32 km/s, which is over the single crystal's directions and weights the slowest waves most.", "Cahill's model gives 0.80 W/(m K) at 300 K for the conductivity that its lattice would have as a glass, which is roughly the least that it could have.", "In r²SCAN+D4 it is a metal, whose electrons carry and scatter heat, so Slack's estimate is left out.", "A scan of these strained cells with the program dftd4 found no sharp step in D4."]}, "run_times": {"this_calculation": ["r²SCAN+D4 relaxation in a fixed cell for the elastic constants, 3 runs (4 atoms, 20×20×20 k-mesh, 1 step): 5 to 34 s each on 16 vCPUs (AMD EPYC), summing to 72 s.", "dftd4, D4 dispersion coefficients under strain (4 atoms): 1 s on 4 vCPUs (Intel Xeon).", "Together these used 19 vCPU-minutes."]}}